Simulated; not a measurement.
{"series": "Ions by the loss of X from B(SiMe3)X2, in the gas", "what_changes": "the ligand X", "about": "These values are gathered from the members' own records, and the series may have further members that aren't given here. A pair of members is compared in the methods that have both. The methods disagree on it if two put it in opposite orders, each by more than any stated margin, and it's otherwise too close to tell if one is within that margin. Signs are counted likewise. A percentage is null where the mean size is within the margin. Agreement between methods doesn't show that they're right.", "quantities": [{"quantity": "the threshold at 0 K of dissociative attachment, with the electron on what is lost, in eV", "methods_and_checks": ["A threshold is the least energy that an electron has to bring for the parts at rest, with no barrier or resonance calculated, and a negative one means that the step gives out energy. Single points in PySCF, in a triple-zeta basis with diffuse functions (quadruple zeta for CCSD(T)), on ωB97X-D3(BJ) structures, with a shared spin–orbit shift and, unless the value is vertical, zero-point energy. A member may never have been made. Each ion has the lowest form that any start reached. Other isomers weren't searched for, and may lie lower. Thresholds of attachment aren't checked against measurements."], "members": [{"member": "e⁻ + BH2(SiMe3) → BH(SiMe3) + H⁻ (X = H)", "ωB97M-V": 3.54, "PBE0-D3(BJ)": 3.53, "r²SCAN-D4": 3.4, "B2GP-PLYP-D3(BJ)": 3.69, "CCSD(T)": 3.54}, {"member": "e⁻ + BMe2(SiMe3) → BMe(SiMe3) + CH3⁻ (X = Me)", "ωB97M-V": 4.24, "PBE0-D3(BJ)": 4.21, "r²SCAN-D4": 4.04, "B2GP-PLYP-D3(BJ)": 4.2, "CCSD(T)": 4.16}, {"member": "e⁻ + B(SiMe3)Cl2 → B(SiMe3)Cl + Cl⁻ (X = Cl)", "ωB97M-V": 1.59, "PBE0-D3(BJ)": 1.53, "r²SCAN-D4": 1.42, "B2GP-PLYP-D3(BJ)": 1.54, "CCSD(T)": 1.55}], "agreement": {"margin": 0.05, "all methods": {"on_each_member's_sign": {"agree": 3, "disagree": 0}, "on_each_pair's_order": {"agree": 3, "disagree": 0}}, "PBE0-D3(BJ) against ωB97M-V": {"on_each_member's_sign": {"agree": 3, "disagree": 0}, "on_each_pair's_order": {"agree": 3, "disagree": 0}, "mean_difference": -0.0333, "mean_absolute_difference_as_percent_of_the_mean_size": 1.1, "mean_absolute_difference_in_changes_between_members_as_percent_of_their_mean_size": 1.9}, "r²SCAN-D4 against ωB97M-V": {"on_each_member's_sign": {"agree": 3, "disagree": 0}, "on_each_pair's_order": {"agree": 3, "disagree": 0}, "mean_difference": -0.17, "mean_absolute_difference_as_percent_of_the_mean_size": 5.4, "mean_absolute_difference_in_changes_between_members_as_percent_of_their_mean_size": 2.3}, "B2GP-PLYP-D3(BJ) against ωB97M-V": {"on_each_member's_sign": {"agree": 3, "disagree": 0}, "on_each_pair's_order": {"agree": 3, "disagree": 0}, "mean_difference": 0.02, "mean_absolute_difference_as_percent_of_the_mean_size": 2.6, "mean_absolute_difference_in_changes_between_members_as_percent_of_their_mean_size": 7.5}, "CCSD(T) against ωB97M-V": {"on_each_member's_sign": {"agree": 3, "disagree": 0}, "on_each_pair's_order": {"agree": 3, "disagree": 0}, "mean_difference": -0.04, "mean_absolute_difference_as_percent_of_the_mean_size": 1.3, "mean_absolute_difference_in_changes_between_members_as_percent_of_their_mean_size": 3.0}}}, {"quantity": "the threshold at 0 K of dissociative ionisation, in eV", "methods_and_checks": ["A threshold is the least energy that an electron has to bring for the parts at rest, with no barrier or resonance calculated, and a negative one means that the step gives out energy. Single points in PySCF, in a triple-zeta basis with diffuse functions (quadruple zeta for CCSD(T)), on ωB97X-D3(BJ) structures, with a shared spin–orbit shift and, unless the value is vertical, zero-point energy. A member may never have been made. Each ion has the lowest form that any start reached. Other isomers weren't searched for, and may lie lower. The check that follows covers only the members that are marked as within it. On 16 measured thresholds of dissociative ionisation (of halomethanes, three hydrides and three carbonyls), ωB97M-V is off by a mean of 0.25 eV (2.1%), which passes the limit of 3% that was set beforehand, as do its trends."], "members": [{"member": "e⁻ + BH2(SiMe3) → BH(SiMe3)⁺ + H + 2 e⁻ (X = H)", "ωB97M-V": 11.1, "PBE0-D3(BJ)": 11.07, "r²SCAN-D4": 11.12, "B2GP-PLYP-D3(BJ)": 11.05, "CCSD(T)": 11.14}, {"member": "e⁻ + BMe2(SiMe3) → BMe(SiMe3)⁺ + CH3 + 2 e⁻ (X = Me)", "ωB97M-V": 10.13, "PBE0-D3(BJ)": 10.15, "r²SCAN-D4": 9.97, "B2GP-PLYP-D3(BJ)": 10.08, "CCSD(T)": 10.2}, {"member": "e⁻ + B(SiMe3)Cl2 → B(SiMe3)Cl⁺ + Cl + 2 e⁻ (X = Cl)", "ωB97M-V": 11.33, "PBE0-D3(BJ)": 11.42, "r²SCAN-D4": 11.41, "B2GP-PLYP-D3(BJ)": 11.3, "CCSD(T)": 11.36}], "agreement": {"margin": 0.05, "all methods": {"on_each_member's_sign": {"agree": 3, "disagree": 0}, "on_each_pair's_order": {"agree": 3, "disagree": 0}}, "PBE0-D3(BJ) against ωB97M-V": {"on_each_member's_sign": {"agree": 3, "disagree": 0}, "on_each_pair's_order": {"agree": 3, "disagree": 0}, "mean_difference": 0.0267, "mean_absolute_difference_as_percent_of_the_mean_size": 0.4, "mean_absolute_difference_in_changes_between_members_as_percent_of_their_mean_size": 10.0}, "r²SCAN-D4 against ωB97M-V": {"on_each_member's_sign": {"agree": 3, "disagree": 0}, "on_each_pair's_order": {"agree": 3, "disagree": 0}, "mean_difference": -0.02, "mean_absolute_difference_as_percent_of_the_mean_size": 0.8, "mean_absolute_difference_in_changes_between_members_as_percent_of_their_mean_size": 20.0}, "B2GP-PLYP-D3(BJ) against ωB97M-V": {"on_each_member's_sign": {"agree": 3, "disagree": 0}, "on_each_pair's_order": {"agree": 3, "disagree": 0}, "mean_difference": -0.0433, "mean_absolute_difference_as_percent_of_the_mean_size": 0.4, "mean_absolute_difference_in_changes_between_members_as_percent_of_their_mean_size": 1.7}, "CCSD(T) against ωB97M-V": {"on_each_member's_sign": {"agree": 3, "disagree": 0}, "on_each_pair's_order": {"agree": 3, "disagree": 0}, "mean_difference": 0.0467, "mean_absolute_difference_as_percent_of_the_mean_size": 0.4, "mean_absolute_difference_in_changes_between_members_as_percent_of_their_mean_size": 3.3}}}, {"quantity": "the threshold at 0 K of dissociative attachment, with the electron on what remains, in eV", "methods_and_checks": ["A threshold is the least energy that an electron has to bring for the parts at rest, with no barrier or resonance calculated, and a negative one means that the step gives out energy. Single points in PySCF, in a triple-zeta basis with diffuse functions (quadruple zeta for CCSD(T)), on ωB97X-D3(BJ) structures, with a shared spin–orbit shift and, unless the value is vertical, zero-point energy. A member may never have been made. Each ion has the lowest form that any start reached. Other isomers weren't searched for, and may lie lower. Thresholds of attachment aren't checked against measurements."], "members": [{"member": "e⁻ + BH2(SiMe3) → BH(SiMe3)⁻ + H (X = H)", "ωB97M-V": 3.45, "PBE0-D3(BJ)": 3.17, "r²SCAN-D4": 3.05, "B2GP-PLYP-D3(BJ)": 3.44, "CCSD(T)": 3.37}, {"member": "e⁻ + BMe2(SiMe3) → BMe(SiMe3)⁻ + CH3 (X = Me)", "ωB97M-V": 3.93, "PBE0-D3(BJ)": 3.68, "r²SCAN-D4": 3.37, "B2GP-PLYP-D3(BJ)": 3.84, "CCSD(T)": 3.77}, {"member": "e⁻ + B(SiMe3)Cl2 → B(SiMe3)Cl⁻ + Cl (X = Cl)", "note": "The methods disagree on the spin of B(SiMe3)Cl⁻: the singlet is lower in ωB97M-V, by up to 0.03 eV. The relaxed B(SiMe3)Cl⁻ is taken as the triplet in every method.", "ωB97M-V": 4.53, "PBE0-D3(BJ)": 4.3, "r²SCAN-D4": 4.16, "B2GP-PLYP-D3(BJ)": 4.44, "CCSD(T)": 4.36}], "agreement": {"margin": 0.05, "all methods": {"on_each_member's_sign": {"agree": 3, "disagree": 0}, "on_each_pair's_order": {"agree": 3, "disagree": 0}}, "PBE0-D3(BJ) against ωB97M-V": {"on_each_member's_sign": {"agree": 3, "disagree": 0}, "on_each_pair's_order": {"agree": 3, "disagree": 0}, "mean_difference": -0.253, "mean_absolute_difference_as_percent_of_the_mean_size": 6.4, "mean_absolute_difference_in_changes_between_members_as_percent_of_their_mean_size": 4.6}, "r²SCAN-D4 against ωB97M-V": {"on_each_member's_sign": {"agree": 3, "disagree": 0}, "on_each_pair's_order": {"agree": 3, "disagree": 0}, "mean_difference": -0.443, "mean_absolute_difference_as_percent_of_the_mean_size": 11.2, "mean_absolute_difference_in_changes_between_members_as_percent_of_their_mean_size": 17.6}, "B2GP-PLYP-D3(BJ) against ωB97M-V": {"on_each_member's_sign": {"agree": 3, "disagree": 0}, "on_each_pair's_order": {"agree": 3, "disagree": 0}, "mean_difference": -0.0633, "mean_absolute_difference_as_percent_of_the_mean_size": 1.6, "mean_absolute_difference_in_changes_between_members_as_percent_of_their_mean_size": 7.4}, "CCSD(T) against ωB97M-V": {"on_each_member's_sign": {"agree": 3, "disagree": 0}, "on_each_pair's_order": {"agree": 3, "disagree": 0}, "mean_difference": -0.137, "mean_absolute_difference_as_percent_of_the_mean_size": 3.4, "mean_absolute_difference_in_changes_between_members_as_percent_of_their_mean_size": 8.3}}}]}